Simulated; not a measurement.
{"formula": "Li3Hg2PtO6", "space_group": "C2/m", "property": "relaxed structure and formation energy", "method": {"name": "r²SCAN", "program": "dft", "known_error": "On oxides and halides in our tests, it missed measured formation enthalpies by 0.07 eV per atom and volumes by 1% on average. Its competing phases and elements may have used any of our builds. Put on one zero, their energies agreed within 0.13 meV per atom in nine of ten, but about one magnetic run in fifty ended in another state."}, "notes": ["The values with spin–orbit coupling rest on a further run, with no atom moved and the spins started along c. All the others leave it out.", "The hull is built from a list of measured and predicted phases of these elements, in the same method. Most of those were relaxed by a learned potential and then loosely by DFT, which in a few left the potential's cell as it was.", "In our tests the cohesive energies of 22 transition metals missed by 0.4 eV per atom on average, and a compound carries its elements' errors in proportion.", "The states at the Fermi level are averaged over about 0.1 eV.", "A label such as Li1 counts that element's sites, in the structure's order.", "The formation energy is relative to bcc Li, solid Hg, fcc Pt and O₂ molecules.", "Our list of phases has no other structure of this formula, so none was compared.", "Without a U, r²SCAN can turn an insulating oxide or halide with moments into a metal.", "r²SCAN can give a metal moments that are too large, or that the real one lacks, and can choose the wrong order."], "caution": "Some of these results are doubtful; see the notes after them.", "structure": {"cell": {"a": 5.567, "b": 10.374, "c": 5.087, "beta": 109.25}, "sites": [["Li", "2a", 0, 0, 0], ["Li", "4g", 0, 0.3748, 0], ["Hg", "4h", 0, 0.1743, 0.5], ["Pt", "2d", 0, 0.5, 0.5], ["O", "4i", 0.2763, 0, 0.7338], ["O", "8j", 0.2124, 0.3651, 0.745]], "relaxed_in": "r²SCAN", "before_relaxation": {"source": "a guess, made by putting other elements into a known structure and scaling its cell", "space_group": "C2/m", "cell": {"a": 5.613, "b": 9.688, "c": 5.562, "beta": 110.31}, "sites": [["Li", "2a", 0, 0, 0], ["Li", "4g", 0, 0.3349, 0], ["Hg", "4h", 0, 0.1676, 0.5], ["Pt", "2d", 0, 0.5, 0.5], ["O", "4i", 0.2784, 0, 0.7071], ["O", "8j", 0.2178, 0.3534, 0.7166]]}}, "values": {"formation_energy_eV_per_atom": -1.042, "energy_above_hull_meV_per_atom": 116, "cohesive_energy_eV_per_atom": 3.41, "band_gap_eV": 0.0, "states_at_fermi_level_per_eV_per_atom": 0.34, "unenhanced_sommerfeld_coefficient_mJ_per_K2_per_mol_of_atoms": 0.8, "density_g_per_cm3": 8.54, "volume_Å3_per_atom": 11.56, "magnetic_order": "antiferromagnetic", "kind_of_order_is_decided_in_this_method": false, "net_moment_μB_per_formula_unit": 0.0, "formation_energy_with_spin_orbit_eV_per_atom": -1.048, "band_gap_with_spin_orbit_eV": 0.0, "states_at_fermi_level_with_spin_orbit_per_eV_per_atom": 0.44, "dimensions_of_bonding": 3, "is_polar": false, "nearest_neighbours_Å": {"Pt–O": 1.98, "Li–O": 1.99, "Hg–O": 2.37}, "neighbours": {"Li1": "6 O (4 at 2.20 and 2 at 2.36 Å) [LiO₆ octahedron, angles 79 to 101°]", "Li2": "4 O (2 at 1.99 and 2 at 2.03 Å) [LiO₄, with angles of 88, 96, 98 and 174°]", "Hg": "6 O (2 at 2.37, 2 at 2.42 and 2 at 2.43 Å) [HgO₆ octahedron, angles 71 to 104°]", "Pt": "6 O (4 at 1.98 and 2 at 1.99 Å) [PtO₆ octahedron]", "O1": "1 Pt at 1.99 Å, 3 Li (2 at 1.99 and 1 at 2.36 Å) and 2 Hg at 2.42 Å", "O2": "1 Pt at 1.98 Å, 2 Li at 2.03 and 2.20 Å and 2 Hg at 2.37 and 2.43 Å"}, "shortest_distances_of_other_pairs_Å": {"Li–Li": 2.6, "Li–Pt": 2.86, "Li–Hg": 3.12, "Hg–Hg": 3.2, "Hg–Pt": 3.32}, "lowest_mixture_of_other_formulas": [{"formula": "Li2PtO3", "space_group": "C2", "share_of_atoms": 0.5, "formation_energy_eV_per_atom": -1.495, "structure_is_from": "the Materials Project"}, {"formula": "HgO", "space_group": "Pnma", "share_of_atoms": 0.25, "formation_energy_eV_per_atom": -0.403, "structure_is_from": "the Materials Project"}, {"formula": "Li2HgO2", "space_group": "I4/mmm", "share_of_atoms": 0.208, "formation_energy_eV_per_atom": -1.479, "structure_is_from": "our own calculations"}, {"formula": "O2", "space_group": "C2/m", "share_of_atoms": 0.042, "formation_energy_eV_per_atom": -0.028, "structure_is_from": "the Materials Project"}], "energy_above_that_mixture_meV_per_atom": 116}, "notes_on_the_results": {"notes": ["DFT reaches this structure both by itself and after a learned potential has taken the relaxation's first steps. No distortion of lower symmetry was looked for, except any that an order of spins or orbitals brings, so the crystal may be unstable against one.", "The crystal's relaxation moved far from the starting structure.", "Through its 6 O, Li1 shares edges with 4 Li, 4 Hg and 2 Pt, and corners with 4 Hg and 2 Pt. Through its 4 O, Li2 shares edges with 3 Li and 2 Pt, and corners with 8 Hg. Through its 6 O, Hg shares edges with 2 Li, 3 Hg and 3 Pt, and corners with 10 Li. Through its 6 O, Pt shares edges with 6 Li and 6 Hg, and corners with 2 Li.", "The magnetic order is undecided, since the lowest states are too close to rank with confidence.", "Its Fermi level lies about 0.3 eV below a gap of about 1.3 eV, with 2 holes between them for every 24 atoms.", "Spin–orbit coupling takes its largest spin moment from 0.24 to 0.16 μB."]}, "run_times": {"relaxation_and_ground_state": ["The learned potential PET-MAD, first guess at the structure, which DFT may not use (12 atoms): 16 s on 4 vCPUs (Intel Xeon).", "r²SCAN single point, 10 runs (12 atoms): from 9 s (135 k-points, light settings) to 31 s (160 k-points, spin-polarised, light settings) on 4 vCPUs (Intel Xeon), summing to 3.0 min.", "r²SCAN single point, 12 runs (spin-polarised): from 4 s (24 atoms, 75 k-points, light settings) to 26 s (12 atoms, 640 k-points) on 16 vCPUs, summing to 2.4 min.", "r²SCAN relaxation, 3 runs (12 atoms, spin-polarised): from 14 s (120 k-points, 2 steps) to 48 s (288 k-points, 9 steps) on 16 vCPUs (Intel Xeon), summing to 85 s.", "r²SCAN single point with band energies (24 atoms, 324 k-points, bands at 222 k-points, spin-polarised): 30 s on 16 vCPUs (AMD EPYC).", "r²SCAN single point with density of states (24 atoms, 75 k-points, 600-point k-mesh for the density of states, spin-polarised): 15 s on 16 vCPUs (AMD EPYC).", "r²SCAN+SOC single point with density of states (24 atoms, 75 k-points, 600-point k-mesh for the density of states): 2.9 min on 16 vCPUs (Intel Xeon).", "Together these used 2.2 vCPU-hours."]}}